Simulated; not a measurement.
{"formula": "Bi14PdBr16", "space_group": "P-1", "property": "band gap", "method": {"name": "HSE06, without phonons or spin–orbit coupling, but for the values that name the coupling", "program": "dft", "known_error": "In our tests on nine compounds of Pd, Pt or Ir without moments, none an oxide, fluoride or chloride, HSE06 missed the measured gap by 0.3 eV on average, either way."}, "notes": ["The change that spin–orbit coupling makes to the gap is from HSE06 made self-consistent with it.", "HSE06's band edges weren't searched for again with the coupling, so its gap with that may really be narrower.", "Coordinates of k are in the reciprocal axes of the conventional cell."], "caution": "The crystal's structure or ground state is in some doubt; see the notes after the results.", "values": {"band_gap_eV": 1.55, "gap_type": "direct", "valence_top_at": "zone-boundary point k = (0.5, 0, −0.5)", "conduction_bottom_at": "zone-boundary point k = (0.5, 0, −0.5)", "least_direct_gap_eV": 1.55, "band_gap_with_spin_orbit_eV": 1.13, "gap_type_with_spin_orbit": "indirect, but nearly direct", "least_direct_gap_with_spin_orbit_eV": 1.14}, "structure": {"cell": {"a": 10.794, "b": 10.954, "c": 11.129, "alpha": 118.42, "beta": 108.94, "gamma": 91.59}, "sites": [["Bi", "2i", 0.0001, 0.8112, 0.699], ["Bi", "2i", 0, 0.3056, 0.0927], ["Bi", "2i", 0.1546, 0.9389, 0.236], ["Bi", "2i", 0.1556, 0.1248, 0.8945], ["Bi", "2i", 0.2538, 0.9022, 0.9875], ["Bi", "2i", 0.351, 0.3937, 0.7857], ["Bi", "2i", 0.3751, 0.6596, 0.5256], ["Pd", "1a", 0, 0, 0], ["Br", "2i", 0.1288, 0.6733, 0.3637], ["Br", "2i", 0.1688, 0.1374, 0.6001], ["Br", "2i", 0.2056, 0.515, 0.6165], ["Br", "2i", 0.205, 0.4743, 0.9618], ["Br", "2i", 0.3684, 0.3752, 0.2928], ["Br", "2i", 0.4213, 0.9249, 0.7734], ["Br", "2i", 0.4943, 0.2141, 0.5792], ["Br", "2i", 0.4948, 0.3026, 0.9839]], "relaxed_in": "r²SCAN+rVV10", "starting_structure": "a measured one from the Crystallography Open Database"}, "ground_state": {"method": "r²SCAN+rVV10", "program": "dft", "energy_above_hull_meV_per_atom": 17, "band_gap_eV": 1.26, "band_gap_with_spin_orbit_eV": 0.9, "magnetic_order": "none"}, "notes_on_the_results": {"notes": ["The valence bands are as high at the zone-boundary point k = (0, 0, 0.5), to within 0.01 eV.", "The remaining notes are on the crystal's structure and ground state.", "The ground state's band edges weren't searched for again with spin–orbit coupling, so its gap with that may be too wide."]}, "run_times": {"this_property": ["HSE06 single point with band energies, 2 runs (31 atoms, 8 k-points): 39 s (bands at 2 k-points) and 59 s (bands at 4 k-points) on 32 vCPUs (AMD EPYC).", "HSE06+SOC single point with band energies (31 atoms, 8 k-points, bands at 2 k-points): 6.4 min on 32 vCPUs (AMD EPYC).", "Together these used 4.3 vCPU-hours."]}}